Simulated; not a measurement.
{"title": "The residual resistivity of Ti (hcp) with Si on sites of Ti, 3.1 for each 100 of all its sites", "composition, at.%": {"Ti": 96.9, "Si": 3.1}, "the perfect crystal": "Ti (hcp), P6_3/mmc (194)", "series": ["The residual resistivity of Ti (hcp) with Si on sites of Ti", "The residual resistivity of Ti (hcp) with defects, about 3 for each 100 of all the crystal's sites", "The residual resistivity of metals with Si on sites of the host, about 3 for each 100 of all the crystal's sites"], "method": "The Kubo–Greenwood formula, summed by our own script on the levels and velocities of plane-wave PAW DFT in VASP 6.6.1, in r²SCAN, PBEsol and LDA, all on structures that PBEsol relaxed at 400 eV on 2×2×2 k-points. Each method has one self-consistent run on each cell, on 8 other inequivalent k-points, at 400 eV, with a Gaussian smearing of 0.1 eV and the PBE PAW datasets Si and Ti_pv. The runs have no spin, and no moments were tried. A periodic cell conducts perfectly by itself, so each one's conductivity, as a mean over directions, was summed with an added scattering rate η of 0.1 to 0.5 eV (a Lorentzian's half width), and fitted to 1/(ρ + aη) + cη. The result is the cells' mean ρ, and the extrapolation is our own. The atoms are at rest, so it leaves out phonons, as well as grain boundaries, surfaces, spin–orbit coupling and localisation beyond the cell.", "structures found by": "Three supercells of different shapes each had 192 Ti sites. In each, 6 random Ti atoms were replaced by Si. Each cell was shaken and relaxed on the learned potential PET-MAD, and PBEsol then relaxed its atoms and its cell. The disorder is frozen in, and wasn't annealed. We didn't calculate whether the crystal would hold so much, or would hold it in this form, so a real film may instead have other defects, clusters or a second phase.", "our tests": "We compared about 680 of our results with about 3 defects for each 100 sites, in PBEsol, with the dilute limit by another method and program, which they needn't match exactly. In hosts with ample carriers, about 530 defects with no spin gave a median of 0.99 times that limit, with four fifths between 0.78 and 1.22 times, and all between 0.3 and 2.5. Another 70 weak scatterers, whose limit is under 5 µΩ·cm, gave 0.8 to 2.3 times, and 34 that were run with spin 0.2 to 1.9. In semimetals and other hosts with few carriers, 46 gave 0.1 to 3.3 times. That leaves out the cases that we call unresolved and ten whose guests lay in another place, and no larger amount was compared. The functionals share these errors, so their spread is no bound on them.", "lab check": "This method narrowly passed its lab check on crystals. r²SCAN (or PBEsol, for three with moments) was off by a factor of 1.32 on average, where our limit for passing is 1.35, against the measured residual resistivities of 21 crystals with 2 to 26% of vacancies or solutes. It gave 0.6 to 1.3 times the measured value, but 3.5 times for one nitride whose perfect crystal is unstable. It put in the right order all ten pairs that differ only in amount, and whose measured values differ by over 20%. None had interstitials or exchanged atoms, and none was of NiAl, TiN, Ru, Mo, Rh or Ir.", "doubts": ["Some of these results are doubtful; see the notes after them."], "results": {"r²SCAN": {"the same for the perfect crystal, which should give zero, µΩ·cm": 4.4, "states at the Fermi level, per eV and atom": 0.84, "the perfect crystal's states there": 0.77}}, "the methods' range, as % of their mean": 1, "the resistivity over the number of defects for each 100 of all the sites, µΩ·cm": {"r²SCAN": 21}, "each element's rough share of the states at the Fermi level within the atoms' spheres, in r²SCAN, %": {"Ti": 100, "Si": 0}, "the first cell": {"vectors, Å": [[11.551, 0.037, 9.16], [-5.806, -9.994, 9.159], [5.764, -9.994, -9.186]], "atoms, Å": [["Si", -0.02, -8.31, 1.13], ["Si", 7.2, -9.06, -1.05], ["Si", 7.22, -10.9, -3.58], ["Si", 5.78, -1.66, 3.43], ["Si", 8.65, -3.3, 5.71], ["Si", 1.41, -4.19, -1.17], ["Ti", 1.41, -15.84, 1.13], ["Ti", 2.88, -16.72, 3.44], ["Ti", -0.04, -13.33, 1.14], ["Ti", 1.4, -14.2, 3.43], ["Ti", -0.07, -13.35, 5.74], ["Ti", 1.4, -14.15, 8.01], ["Ti", -1.5, -10.84, 5.72], ["Ti", -0.02, -11.66, 8.02], ["Ti", -2.91, -8.32, 5.73], ["Ti", -1.46, -9.18, 8.01], ["Ti", 2.87, -18.32, 1.15], ["Ti", 4.39, -19.18, 3.38], ["Ti", 4.28, -15.85, 5.72], ["Ti", 5.75, -16.63, 8.02], ["Ti", 2.82, -13.29, 1.14], ["Ti", 4.3, -14.15, 3.42], ["Ti", 2.83, -13.31, 5.7], ["Ti", 4.3, -14.15, 8.0], ["Ti", 1.36, -10.75, 1.11], ["Ti", 2.83, -11.63, 3.43], ["Ti", 1.4, -10.8, 5.72], ["Ti", 2.85, -11.63, 8.01], ["Ti", 1.35, -10.83, 10.35], ["Ti", 2.82, -11.68, 12.6], ["Ti", 1.39, -9.12, 3.38], ["Ti", -0.04, -8.32, 5.71], ["Ti", 1.43, -9.15, 8.01], ["Ti", -0.01, -8.25, 10.27], ["Ti", 1.37, -9.21, 12.62], ["Ti", -1.46, -5.81, 5.71], ["Ti", -0.02, -6.62, 7.99], ["Ti", 4.29, -15.76, 1.12], ["Ti", 5.76, -16.64, 3.4], ["Ti", 2.84, -13.32, -3.47], ["Ti", 4.31, -14.08, -1.18], ["Ti", 7.17, -15.81, 5.71], ["Ti", 8.64, -16.66, 7.99], ["Ti", 5.73, -13.23, 1.09], ["Ti", 7.19, -14.12, 3.4], ["Ti", 5.72, -13.32, 5.71], ["Ti", 7.2, -14.13, 8.0], ["Ti", 5.75, -13.32, 10.3], ["Ti", 7.15, -14.11, 12.61], ["Ti", 4.35, -10.84, -3.54], ["Ti", 5.83, -11.43, -1.28], ["Ti", 4.25, -10.81, 1.15], ["Ti", 5.74, -11.64, 3.4], ["Ti", 4.3, -10.79, 5.71], ["Ti", 5.75, -11.65, 8.01], ["Ti", 4.29, -10.8, 10.3], ["Ti", 5.8, -11.62, 12.56], ["Ti", 2.91, -8.33, -3.44], ["Ti", 4.33, -9.12, -1.1], ["Ti", 2.81, -8.26, 1.13], ["Ti", 4.29, -9.11, 3.42], ["Ti", 2.85, -8.3, 5.71], ["Ti", 4.32, -9.12, 8.01], ["Ti", 2.85, -8.32, 10.31], ["Ti", 4.3, -9.17, 12.61], ["Ti", 8.59, -18.35, 5.69], ["Ti", 10.08, -19.17, 7.97], ["Ti", 1.4, -5.88, 1.06], ["Ti", 2.92, -6.6, 3.45], ["Ti", 1.4, -5.81, 5.71], ["Ti", 2.85, -6.63, 8.01], ["Ti", 7.18, -15.76, 1.11], ["Ti", 8.62, -16.65, 3.41], ["Ti", 0.0, -3.45, 1.08], ["Ti", 1.43, -4.25, 3.36], ["Ti", 5.79, -13.27, -3.47], ["Ti", 7.18, -14.13, -1.15], ["Ti", 10.08, -15.82, 10.31], ["Ti", -0.01, -16.75, 3.44], ["Ti", 8.63, -13.29, 5.71], ["Ti", 10.09, -14.16, 8.0], ["Ti", 8.64, -13.3, 10.32], ["Ti", -1.48, -14.2, 3.45], ["Ti", 7.16, -10.72, 1.06], ["Ti", 8.62, -11.62, 3.4], ["Ti", 7.18, -10.81, 5.71], ["Ti", 8.68, -11.61, 8.01], ["Ti", 7.21, -10.79, 10.28], ["Ti", 8.68, -11.62, 12.58], ["Ti", 7.18, -10.75, 14.85], ["Ti", -2.94, -11.72, 8.0], ["Ti", 5.86, -8.55, -3.36], ["Ti", 5.81, -8.29, 1.15], ["Ti", 7.19, -9.15, 3.43], ["Ti", 5.75, -8.27, 5.72], ["Ti", 7.21, -9.14, 8.02], ["Ti", 5.75, -8.29, 10.3], ["Ti", 7.23, -9.11, 12.57], ["Ti", 5.74, -8.31, 14.87], ["Ti", -4.33, -9.16, 8.02], ["Ti", 4.39, -5.91, -3.47], ["Ti", 5.83, -6.68, -1.16], ["Ti", 4.37, -5.82, 1.16], ["Ti", 5.79, -6.58, 3.46], ["Ti", 4.31, -5.75, 5.73], ["Ti", 5.74, -6.58, 8.0], ["Ti", 4.28, -5.79, 10.29], ["Ti", 5.73, -6.62, 12.59], ["Ti", 10.05, -15.81, 5.7], ["Ti", 11.52, -16.65, 8.0], ["Ti", -2.99, -13.39, 5.75], ["Ti", 4.29, -4.18, -1.14], ["Ti", 2.77, -3.41, 1.07], ["Ti", 4.36, -4.04, 3.45], ["Ti", 2.79, -3.29, 5.73], ["Ti", 4.32, -4.07, 8.0], ["Ti", 8.63, -13.23, 1.08], ["Ti", 10.06, -14.12, 3.39], ["Ti", 1.51, -0.82, 1.17], ["Ti", 2.94, -1.66, 3.44], ["Ti", 8.56, -11.41, -1.25], ["Ti", -0.01, -18.36, 1.13], ["Ti", 7.25, -9.25, -5.68], ["Ti", 11.51, -13.31, 5.69], ["Ti", 1.43, -14.16, -1.17], ["Ti", 10.12, -10.83, 1.16], ["Ti", 11.55, -11.63, 3.43], ["Ti", 10.08, -10.78, 5.71], ["Ti", 11.55, -11.67, 7.97], ["Ti", 10.15, -10.74, 10.3], ["Ti", -0.01, -11.72, 3.45], ["Ti", 8.59, -8.53, -3.36], ["Ti", 10.06, -9.12, -1.09], ["Ti", 8.6, -8.35, 1.13], ["Ti", 10.09, -9.12, 3.45], ["Ti", 8.63, -8.3, 5.72], ["Ti", 10.16, -9.09, 8.05], ["Ti", 8.7, -8.29, 10.29], ["Ti", -1.4, -9.12, 3.39], ["Ti", 1.43, -15.84, 5.69], ["Ti", 8.61, -6.69, -1.16], ["Ti", 7.21, -5.72, 1.18], ["Ti", 8.63, -6.68, 3.39], ["Ti", 7.23, -5.73, 5.71], ["Ti", 8.57, -6.65, 8.0], ["Ti", 7.17, -5.81, 10.3], ["Ti", 8.6, -6.6, 12.63], ["Ti", 12.94, -15.79, 5.71], ["Ti", 2.88, -16.65, -1.16], ["Ti", 5.76, -3.26, 1.18], ["Ti", 7.25, -4.03, 3.46], ["Ti", 5.8, -3.24, 5.7], ["Ti", 7.24, -4.08, 7.95], ["Ti", 11.56, -13.31, 1.11], ["Ti", 12.98, -14.13, 3.39], ["Ti", -1.44, -10.89, 10.32], ["Ti", 10.12, -10.86, -3.54], ["Ti", 11.45, -11.59, -1.17], ["Ti", 12.97, -10.76, 5.71], ["Ti", 2.9, -11.6, -1.18], ["Ti", 11.55, -8.31, 1.16], ["Ti", 12.98, -9.13, 3.43], ["Ti", 11.55, -8.25, 5.74], ["Ti", 1.38, -9.06, -1.12], ["Ti", 10.1, -5.82, 1.13], ["Ti", 11.52, -6.59, 3.44], ["Ti", 9.99, -5.78, 5.69], ["Ti", 11.51, -6.59, 8.04], ["Ti", 10.05, -5.89, 10.32], ["Ti", 0.02, -6.72, 3.38], ["Ti", 2.89, -13.31, 10.28], ["Ti", 10.05, -4.08, 3.46], ["Ti", 10.09, -4.15, 7.94], ["Ti", 8.69, -3.35, 10.27], ["Ti", -1.42, -4.15, 3.43], ["Ti", 7.19, -0.91, 5.71], ["Ti", 8.68, -1.71, 7.96], ["Ti", 13.01, -10.83, 1.1], ["Ti", 14.44, -11.63, 3.38], ["Ti", 5.7, -18.29, 5.75], ["Ti", 13.0, -9.17, -1.16], ["Ti", 14.44, -8.32, 1.12], ["Ti", 4.31, -9.14, -5.77], ["Ti", 7.2, -15.8, 10.3], ["Ti", 14.39, -6.63, 3.43], ["Ti", 12.95, -5.75, 5.75], ["Ti", 2.91, -6.55, -1.18], ["Ti", 11.52, -3.32, 5.76], ["Ti", 4.29, -10.91, 14.87], ["Ti", 11.66, -1.68, 8.04], ["Ti", 15.9, -10.84, 1.09], ["Ti", 5.86, -11.68, -5.79]]}, "notes_on_the_results": {"doubts": ["The perfect crystal should give zero, but gives 6.5 µΩ·cm in PBEsol and 6.9 µΩ·cm in LDA, as the fit can take low transitions between a crystal's own bands for scattering. This value may be too high by about as much."]}, "run_times": ["relaxations with the learned potential PET-MAD, and not DFT, 4 runs (192 atoms): 21 to 35 s each on 4 vCPUs (AMD EPYC, Intel Xeon).", "PBEsol relaxation, in VASP, 8 runs (192 atoms): 775 to 6,606 s each on 32 vCPUs (AMD EPYC, Intel Xeon).", "r²SCAN single point with optical matrix elements, in VASP, 6 runs (192 atoms): 4,012 to 8,537 s each on 32 vCPUs (AMD EPYC, Intel Xeon).", "PBEsol single point with optical matrix elements, in VASP, 6 runs (192 atoms): 3,166 to 5,053 s each on 32 vCPUs (AMD EPYC).", "LDA single point with optical matrix elements, in VASP, 6 runs (192 atoms): 2,793 to 4,927 s each on 32 vCPUs (AMD EPYC)."]}